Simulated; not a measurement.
{"formula": "Sr2ZnSn2OS6", "space_group": "P-42_1m", "property": "the band gap in LAK, TASK, mTASK or HLE17, semilocal stand-ins for a hybrid", "method": {"name": "a meta-GGA made for gaps, starting from the crystal as relaxed in r²SCAN", "program": "VASP 6.6.1", "settings": {"functional": "TASK"}, "run_in": "TASK", "in_general": "Each meta-GGA is self-consistent on the ground state's structure and magnetic order, without spin–orbit coupling. Against measured gaps, our mean signed errors for s–p semiconductors and for insulators over 4.5 eV were: TASK +0.1 and −0.5 eV, mTASK +0.4 and +0.5, LAK −0.2 and −2.4, HLE17 −0.3 and −1.7, and r²SCAN −0.6 and −2.5. All were low for oxides with empty d shells, and TASK averaged −0.7 in oxides and fluorides. VASP gives the levels, and our own scripts find the band edges. Any check in GPAW calls Libxc through a wrapper of our own for LAK and HLE17, and makes some of its PAW files afresh."}, "structure": {"cell": {"a": 9.702, "c": 6.367}, "sites": [["Sr", "4e", 0.1569, 0.6569, 0.4906], ["Zn", "2a", 0, 0, 0], ["Sn", "4e", 0.3669, 0.8669, 0.931], ["O", "2c", 0, 0.5, 0.2094], ["S", "4e", 0.3662, 0.8662, 0.2978], ["S", "8f", 0.0631, 0.1635, 0.2489]], "relaxed_in": "r²SCAN", "starting_structure": "a measured one from the Crystallography Open Database"}, "values": {"band_gap_in_TASK_in_eV": 3.19, "excess_of_the_least_direct_gap_over_the_band_gap_in_TASK_in_eV": 0.03}, "notes_on_the_results": {"notes": ["Band gap in TASK, by VASP, on the structure that r²SCAN gave: 3.19 eV, indirect, from M to Γ. The least direct gap is 3.22 eV, at Γ.", "Band gap in r²SCAN itself, by our DFT code in the ground state: 2.47 eV, indirect, from M to Γ."]}, "run_times": {"this_calculation": ["VASP, TASK ground state and band-edge search (24 atoms, 16 k-points): 19 min on 16 vCPUs (AMD EPYC)."]}}